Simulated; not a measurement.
{"formula": "Sc6NiIr5", "space_group": "Cmmm", "property": "magnetic ground state among collinear orders", "method": {"name": "r²SCAN", "program": "dft", "known_error": "On metals of V to Ni other than oxides and halides in our tests, it told rightly whether a magnet has a net moment or is an antiferromagnet in 82 of 96, made strong magnets' net moments 14% too large on average, and gave moments to 13 of 22 that have no magnetic order. Its competing phases and elements may have used any of our builds. Put on one zero, their energies agreed within 0.13 meV per atom in nine of ten, but about one magnetic run in fifty ended in another state."}, "notes": ["The moments are spins alone, and a site's is that within a sphere whose radius is about 0.4 of its atom's shortest bond.", "The values with spin–orbit coupling rest on a further run, with no atom moved and the spins started along c. All the others leave it out.", "Plain r²SCAN's moments in the antiferromagnetic metals that we tested were about right where the measured ones are large, but 1 to 2 μB too high where those are about 2 μB or less. Plain r²SCAN also gives moments, small or large, to many metals that have no magnetic order."], "caution": "Some of these results are doubtful; see the notes after them.", "values": {"magnetic_order": "antiferromagnetic", "kind_of_order_is_decided_in_this_method": false, "net_moment_μB_per_formula_unit": 0.0, "site_moments_μB": {"Ni": [0.29, -0.29]}, "with_spin_orbit": {"sizes_of_spin_moments_μB": {"Ni": 0.32}}, "without_it_on_the_same_k_points": {"sizes_of_spin_moments_μB": {"Ni": 0.27}}, "list_of_orders": [{"order": "the ground state's order (spins opposed in none of the Ni–Ni pairs at 6.39 Å and all at 7.17 Å)", "energy_meV_per_magnetic_atom": -3.2}, {"order": "spins opposed in all of the Ni–Ni pairs at 6.39 Å and all at 7.17 Å", "energy_meV_per_magnetic_atom": -1.1}, {"order": "no moments", "energy_meV_per_magnetic_atom": 0}]}, "structure": {"cell": {"a": 4.541, "b": 13.624, "c": 6.379}, "sites": [["Sc", "4k", 0, 0, 0.2471], ["Sc", "8n", 0, 0.3343, 0.248], ["Ni", "2b", 0.5, 0, 0], ["Ir", "2c", 0.5, 0, 0.5], ["Ir", "4i", 0, 0.1658, 0], ["Ir", "4j", 0, 0.1669, 0.5]], "relaxed_in": "r²SCAN", "starting_structure": "a calculated one from the Alexandria database"}, "ground_state": {"method": "r²SCAN", "program": "dft", "energy_above_hull_meV_per_atom": 4}, "notes_on_the_results": {"notes": ["By their coarse meshes of k-points, the list's energies can be several meV off.", "The magnetic order is undecided, since the lowest states are too close to rank with confidence. The values are for one of them. Spins are parallel out to 6.38 Å, and opposed in all of the Ni–Ni pairs at 7.18 Å and in none at 7.83 Å. The spins form alternating (010) layers, 6.8 Å apart. Only some starts reach its moments, and DFT often gives such a metal moments that the real one lacks, so this one's may not be real.", "This is the lowest state found from eight collinear starts. The list's distances and energies, per Ni, are from rougher runs with fewer k-points, on the structure relaxed from parallel spins. With the two compared states relaxed and with the full k-points, this state lies 1.5 meV per Ni below the state without moments."]}}